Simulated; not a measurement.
{"material": "TiSi on GaP(110)", "family": "semiconductors under one contact", "design": {"semiconductor": "GaP", "face": "(110)", "contact": "TiSi"}, "name": "TiSi on GaP(110)", "semiconductor": "GaP", "semiconductor_face": "(110)", "contact": "TiSi", "contact_structure": "FeB type", "contact_space_group": "Pnma", "spin": "none, so any magnetic order is left out", "terminating_element": null, "segregated_element": null, "method": "Periodic cells of alternating semiconductor and contact, each with two interfaces and its own orientation of the contact, which takes the strain. The learned potential PET-MAD chose each cell's endings and arrangement. Our DFT code then relaxed all but the semiconductor's middle in r²SCAN (PAW, 480 eV). A barrier joins r²SCAN's Fermi level to the bulk's HSE06 band edges through the electrostatic potential in that middle, with spin–orbit coupling in the valence edge. It and the interface energy are means of the cell's two interfaces. The interface energy is against the bulk semiconductor and the strained contact, whose strain energy is the learned potential's, at the chemical potentials given, which are in the middle of any range that is left free, and against the pure element for any added atoms. That with no reservoir has each cell at the potentials that favour it least, of those that the two crystals allow. A relaxation has settled once its forces are under 0.12 eV/Å and the next step promises under 0.03 eV, or once they are under 0.35 eV/Å and two steps have gained under 0.03 eV.", "check_against_measurements": {"summary": "The calculated electron barriers were compared with 84 published values, for cleanly laid metals and a few silicides on 16 semiconductors, and their difference between two semiconductors under one contact was 0.42 eV off (root mean square), or 0.38 eV without two partly finished cases. Diamond, SiC, GaN and ZnO were then set aside, as their barriers had been 0.6 to 1.2 eV off in separate checks of changing the contact, and on the other eleven it was 0.30 eV off, against 0.58 eV for predicting none, with barriers that were 0.16 eV too low on average, and nearly 0.4 eV on ZnS, ZnTe and CdTe. The difference between two contacts on one III–V crystal was worse than predicting none, and so was that between two nitrides or other such compounds on Si or Ge. On Ge, counting a later comparison, six of the seven contacts that were calculated under 0.35 eV measure 0.49 to 0.60. The ordered alloys, InAs, GaSb, AlSb, AlP, BP, BAs, BeTe, CdSe, the polar faces of CdS, compound contacts on any of these but Si and Ge, hole barriers, interface energies and the effect of changing the face are unchecked.", "properties": {"electron barrier": {"bar": "missed, with an error in a change of 0.42 eV, against a bar of 0.40 and 1.50 for predicting no change, once two partly finished cases are counted", "least_change_taken_as_resolved": "0.45 eV"}}, "failed": {"a barrier's change between two contacts on one III–V crystal": "an error in a change of 0.22 eV, against a bar of 0.40 and 0.17 for predicting no change", "a barrier's change between two nitrides or other such compounds on Si or Ge": "an error in a change of 0.36 eV, against a bar of 0.40 and 0.26 for predicting no change"}}, "notes": ["every interface is clean and at 0 K; the search lets the outer 3 to 4 Å of each crystal mix, which for a reactive metal can take up most or all of the contact, as that may be only 11 Å thick", "the search is short and can miss the lowest arrangement, and the barriers have no image lowering or band bending", "the k-mesh is shifted to leave out the zone's centre, so states at a band's very edge aren't sampled; a negative barrier means that the Fermi level lies in the band, and its size is rough", "VASP supplied the band edges' small steps from the k-mesh to the true extrema, and the spin–orbit shift"], "caution": "Some of these results are doubtful; see the notes after them.", "electron_barrier_eV": 1.0, "hole_barrier_eV": 1.23, "hse06_band_gap_eV": 2.23, "interface_energy_J_per_m2": 1.15, "interface_energy_with_no_reservoir_J_per_m2": 1.86, "values_are": "means over the cells", "cells_without_a_result": 0, "barrier_standard_error_eV": 0.1, "barrier_standard_error_is": "from the 0.14 eV by which such a contact's cells usually scatter", "chemical_potentials_against_the_elements_eV": {"Ga": -0.53, "P": -0.53, "Ti": -0.8, "Si": -0.8}, "cells": [{"contact_face": "(010)", "contact_strains_percent": [2.6, -5.4], "area_angstrom2": 63.0, "formula": "Ga40P43Si29Ti33", "electron_barrier_eV": 0.97, "hole_barrier_eV": 1.27, "interface_energy_J_per_m2": 1.2, "rough_electron_barriers_at_the_semiconductors_upper_and_lower_faces_from_the_field_in_its_middle_eV": [0.79, 1.15], "k_mesh": [4, 4, 1], "largest_force_eV_per_angstrom": 0.114, "relaxation_settled": true, "thickest_mixed_layer_angstrom": 2.4, "contact_atoms": 62, "contact_atoms_over_3.6_angstrom_from_the_semiconductors": 38, "structure_from_the_learned_potential": {"lattice_angstrom": [[3.854, 5.45, 0.0], [-7.707, 5.45, 0.0], [-1.431, -1.45, 40.954]], "species": ["Ti", "Ti", "Si", "Si", "Si", "Ti", "Ti", "Si", "Ti", "Ti", "Ti", "Si", "Si", "Ti", "Si", "P", "P", "Ga", "P", "P", "Ga", "Ga", "Ga", "Ga", "Ga", "P", "P", "P", "P", "P", "P", "Ga", "Ga", "Ga", "Ga", "Ga", "Ga", "P", "P", "P", "Ga", "P", "Ga", "P", "Ga", "P", "Ga", "P", "Ga", "P", "Ga", "P", "Ga", "P", "Ga", "P", "Ga", "P", "Ga", "P", "Ga", "P", "Ga", "P", "Ga", "P", "Ga", "P", "Ga", "P", "Ga", "P", "Ga", "P", "Ga", "P", "Ga", "P", "Ga", "P", "Ga", "P", "P", "P", "Ga", "Ga", "Ga", "P", "Ga", "Ga", "P", "P", "P", "Ga", "Ti", "P", "P", "Ga", "Ti", "Ti", "Si", "Ti", "P", "Si", "Ti", "Si", "Ti", "Ti", "Si", "Ti", "Si", "Ti", "Si", "Ti", "Ti", "Si", "Si", "Si", "Si", "Ti", "Ti", "Ti", "Ti", "Ti", "Ti", "Si", "Si", "Si", "Si", "Ti", "Ti", "Si", "Si", "Si", "Si", "Ti", "Ti", "Ti", "Ti", "Ti", "Ti", "Si", "Si", "Si", "Si"], "cartesian_positions_angstrom": [[3.068, 6.059, -17.635], [0.18, 3.933, -17.622], [-2.263, 4.446, -17.596], [-6.064, 7.2, -17.517], [-3.393, 9.35, -17.478], [-0.836, 8.693, -17.476], [-3.621, 6.676, -17.46], [0.571, 6.587, -17.402], [-1.274, 5.874, -15.82], [-2.111, 2.736, -15.765], [-6.082, 5.346, -15.703], [0.161, 1.895, -15.698], [-3.634, 4.732, -15.666], [-5.107, 8.634, -15.634], [-2.538, 8.147, -15.506], [0.282, 4.076, -15.137], [-5.602, 6.981, -13.683], [-4.002, 10.729, -13.675], [1.964, 6.94, -13.545], [-1.901, 6.874, -13.527], [-3.825, 5.51, -13.34], [0.118, 5.574, -13.244], [-5.768, 8.145, -11.602], [-1.901, 2.722, -11.562], [-1.921, 8.236, -11.555], [-3.86, 9.554, -11.59], [-3.826, 4.085, -11.514], [0.024, 4.076, -11.481], [-5.781, 6.8, -9.66], [-1.913, 6.821, -9.654], [1.946, 6.818, -9.627], [-3.852, 10.884, -9.637], [-3.843, 5.462, -9.602], [0.023, 5.463, -9.577], [-5.776, 8.171, -7.721], [-1.92, 8.181, -7.711], [-1.916, 2.729, -7.698], [-3.85, 9.531, -7.711], [-3.844, 4.088, -7.697], [0.009, 4.088, -7.681], [-3.85, 5.455, -5.771], [-1.924, 6.815, -5.787], [-7.704, 5.448, -5.779], [-5.778, 6.811, -5.79], [0.005, 5.457, -5.763], [-1.921, 1.362, -5.779], [-1.927, 8.175, -3.854], [-3.854, 4.088, -3.854], [-5.781, 8.175, -3.854], [-3.854, 9.538, -3.854], [-1.927, 2.725, -3.854], [0.0, 4.088, -3.854], [-3.854, 5.45, -1.927], [-1.927, 6.812, -1.927], [-7.708, 5.45, -1.927], [-5.781, 6.812, -1.927], [0.0, 5.45, -1.927], [-1.927, 1.362, -1.927], [-1.927, 8.175, 0.0], [-3.854, 4.088, 0.0], [-5.781, 8.175, 0.0], [-3.854, 9.538, 0.0], [-1.927, 2.725, 0.0], [0.0, 4.088, 0.0], [-3.854, 5.45, 1.927], [-1.927, 6.812, 1.927], [-7.708, 5.45, 1.927], [-5.781, 6.812, 1.927], [0.0, 5.45, 1.927], [-1.927, 1.362, 1.927], [-1.927, 8.175, 3.854], [-3.854, 4.088, 3.854], [-5.781, 8.175, 3.854], [-3.854, 9.538, 3.854], [-1.927, 2.725, 3.854], [0.0, 4.088, 3.854], [-3.848, 5.444, 5.802], [-1.932, 6.828, 5.823], [-7.715, 5.451, 5.76], [-5.781, 6.788, 5.775], [-0.011, 5.482, 5.702], [-1.934, 1.363, 5.798], [-0.02, 4.089, 7.547], [-3.883, 9.533, 7.683], [-5.808, 8.198, 7.645], [-1.969, 8.182, 7.757], [-1.9, 2.694, 7.738], [-3.838, 4.102, 7.862], [-0.014, 5.453, 9.399], [-3.792, 10.851, 9.611], [-5.809, 6.873, 9.569], [-1.92, 6.862, 9.788], [1.952, 6.838, 9.821], [-3.933, 5.528, 10.04], [0.001, 8.307, 10.108], [0.062, 3.842, 11.031], [-3.632, 9.337, 11.588], [-5.459, 7.624, 11.843], [-2.204, 7.408, 12.402], [-1.38, 2.461, 12.434], [-0.983, 5.18, 12.494], [-5.146, 4.998, 12.516], [-3.718, 2.994, 12.507], [0.153, 0.504, 12.514], [1.653, 4.596, 12.713], [-3.99, 6.72, 14.132], [0.164, 6.626, 14.327], [-2.727, 4.54, 14.326], [-0.174, 3.923, 14.332], [-3.671, 9.417, 14.326], [2.611, 6.174, 14.379], [1.211, 1.86, 14.347], [-1.287, 8.79, 14.37], [-1.243, 2.499, 16.182], [-5.061, 5.237, 16.089], [-4.774, 7.909, 16.098], [-0.963, 5.186, 16.147], [-7.489, 5.752, 16.164], [-3.662, 3.004, 16.156], [1.599, 4.566, 16.148], [-2.274, 7.277, 16.14], [-3.695, 9.359, 17.96], [0.162, 6.646, 17.971], [-6.506, 7.296, 17.955], [-2.669, 4.56, 17.962], [2.589, 6.114, 17.968], [-1.271, 8.852, 17.957], [-0.112, 3.949, 17.966], [-3.976, 6.668, 17.954], [-1.236, 2.498, 19.774], [-5.078, 5.225, 19.783], [-4.803, 7.914, 19.784], [-0.963, 5.193, 19.778], [-7.497, 5.742, 19.772], [-3.666, 3.028, 19.789], [1.595, 4.572, 19.776], [-2.264, 7.302, 19.783], [-3.71, 9.361, 21.615], [0.157, 6.625, 21.589], [-6.515, 7.297, 21.599], [-2.651, 4.573, 21.618], [2.603, 6.125, 21.565], [-1.296, 8.848, 21.602], [-0.117, 3.96, 21.606], [-3.977, 6.674, 21.632]]}, "structure_relaxed_in_r2scan": {"lattice_angstrom": [[3.854, 5.45, 0.0], [-7.707, 5.45, 0.0], [-1.457, -1.443, 41.008]], "species": ["Ti", "Ti", "Si", "Si", "Si", "Ti", "Ti", "Si", "Ti", "Ti", "Ti", "Si", "Si", "Ti", "Si", "P", "P", "Ga", "P", "P", "Ga", "Ga", "Ga", "Ga", "Ga", "P", "P", "P", "P", "P", "P", "Ga", "Ga", "Ga", "Ga", "Ga", "Ga", "P", "P", "P", "Ga", "P", "Ga", "P", "Ga", "P", "Ga", "P", "Ga", "P", "Ga", "P", "Ga", "P", "Ga", "P", "Ga", "P", "Ga", "P", "Ga", "P", "Ga", "P", "Ga", "P", "Ga", "P", "Ga", "P", "Ga", "P", "Ga", "P", "Ga", "P", "Ga", "P", "Ga", "P", "Ga", "P", "P", "P", "Ga", "Ga", "Ga", "P", "Ga", "Ga", "P", "P", "P", "Ga", "Ti", "P", "P", "Ga", "Ti", "Ti", "Si", "Ti", "P", "Si", "Ti", "Si", "Ti", "Ti", "Si", "Ti", "Si", "Ti", "Si", "Ti", "Ti", "Si", "Si", "Si", "Si", "Ti", "Ti", "Ti", "Ti", "Ti", "Ti", "Si", "Si", "Si", "Si", "Ti", "Ti", "Si", "Si", "Si", "Si", "Ti", "Ti", "Ti", "Ti", "Ti", "Ti", "Si", "Si", "Si", "Si"], "cartesian_positions_angstrom": [[3.102, 6.062, -17.658], [0.206, 3.926, -17.624], [-2.241, 4.425, -17.619], [-6.023, 7.176, -17.561], [-3.381, 9.32, -17.487], [-0.824, 8.698, -17.516], [-3.581, 6.668, -17.485], [0.595, 6.607, -17.436], [-1.236, 5.877, -15.836], [-2.083, 2.72, -15.739], [-6.096, 5.323, -15.71], [0.21, 1.938, -15.777], [-3.612, 4.723, -15.697], [-5.105, 8.606, -15.618], [-2.503, 8.128, -15.546], [0.302, 4.076, -15.133], [-5.691, 6.944, -13.646], [-4.066, 10.73, -13.706], [1.904, 6.942, -13.508], [-1.945, 6.897, -13.522], [-3.859, 5.51, -13.384], [0.052, 5.58, -13.251], [-5.771, 8.147, -11.587], [-1.926, 2.738, -11.548], [-1.934, 8.246, -11.554], [-3.875, 9.563, -11.594], [-3.842, 4.102, -11.523], [0.007, 4.077, -11.48], [-5.792, 6.804, -9.641], [-1.921, 6.828, -9.649], [1.935, 6.821, -9.62], [-3.863, 10.884, -9.648], [-3.852, 5.469, -9.616], [0.009, 5.466, -9.59], [-5.782, 8.173, -7.718], [-1.925, 8.182, -7.717], [-1.922, 2.728, -7.701], [-3.855, 9.538, -7.708], [-3.847, 4.094, -7.698], [0.003, 4.093, -7.681], [-3.853, 5.454, -5.78], [-1.925, 6.819, -5.782], [-7.707, 5.447, -5.785], [-5.781, 6.815, -5.781], [0.001, 5.456, -5.771], [-1.924, 1.365, -5.773], [-1.927, 8.175, -3.854], [-3.854, 4.088, -3.854], [-5.781, 8.175, -3.854], [-3.854, 9.538, -3.854], [-1.927, 2.725, -3.854], [0.0, 4.088, -3.854], [-3.854, 5.45, -1.927], [-1.927, 6.812, -1.927], [-7.708, 5.45, -1.927], [-5.781, 6.812, -1.927], [0.0, 5.45, -1.927], [-1.927, 1.362, -1.927], [-1.927, 8.175, 0.0], [-3.854, 4.088, 0.0], [-5.781, 8.175, 0.0], [-3.854, 9.538, 0.0], [-1.927, 2.725, 0.0], [0.0, 4.088, 0.0], [-3.854, 5.45, 1.927], [-1.927, 6.812, 1.927], [-7.708, 5.45, 1.927], [-5.781, 6.812, 1.927], [0.0, 5.45, 1.927], [-1.927, 1.362, 1.927], [-1.927, 8.175, 3.854], [-3.854, 4.088, 3.854], [-5.781, 8.175, 3.854], [-3.854, 9.538, 3.854], [-1.927, 2.725, 3.854], [0.0, 4.088, 3.854], [-3.854, 5.437, 5.836], [-1.939, 6.825, 5.804], [-7.712, 5.446, 5.768], [-5.783, 6.791, 5.76], [-0.021, 5.483, 5.706], [-1.936, 1.355, 5.78], [-0.026, 4.078, 7.534], [-3.881, 9.523, 7.668], [-5.813, 8.183, 7.643], [-1.951, 8.173, 7.748], [-1.932, 2.687, 7.724], [-3.84, 4.094, 7.872], [-0.018, 5.461, 9.374], [-3.804, 10.866, 9.592], [-5.842, 6.903, 9.564], [-1.89, 6.871, 9.757], [1.922, 6.845, 9.789], [-3.936, 5.664, 10.237], [0.005, 8.361, 10.137], [0.018, 3.836, 11.013], [-3.551, 9.387, 11.544], [-5.382, 7.665, 11.868], [-2.233, 7.398, 12.384], [-1.396, 2.47, 12.439], [-1.019, 5.187, 12.482], [-5.093, 5.083, 12.612], [-3.73, 3.022, 12.532], [0.152, 0.518, 12.507], [1.64, 4.626, 12.636], [-3.956, 6.74, 14.181], [0.16, 6.625, 14.309], [-2.718, 4.523, 14.345], [-0.142, 3.948, 14.328], [-3.683, 9.396, 14.286], [2.603, 6.166, 14.371], [1.216, 1.859, 14.32], [-1.291, 8.795, 14.382], [-1.228, 2.5, 16.15], [-5.045, 5.235, 16.12], [-4.788, 7.915, 16.102], [-0.974, 5.183, 16.155], [-7.485, 5.731, 16.154], [-3.666, 2.981, 16.164], [1.601, 4.591, 16.145], [-2.27, 7.287, 16.152], [-3.707, 9.349, 17.971], [0.158, 6.634, 17.981], [-6.503, 7.283, 17.945], [-2.671, 4.537, 17.971], [2.601, 6.13, 17.973], [-1.274, 8.854, 17.978], [-0.097, 3.95, 17.976], [-3.956, 6.672, 17.968], [-1.22, 2.505, 19.79], [-5.062, 5.229, 19.806], [-4.821, 7.904, 19.8], [-0.973, 5.186, 19.803], [-7.487, 5.73, 19.79], [-3.662, 3.014, 19.806], [1.6, 4.589, 19.79], [-2.265, 7.314, 19.817], [-3.733, 9.35, 21.646], [0.151, 6.636, 21.609], [-6.518, 7.282, 21.632], [-2.658, 4.548, 21.66], [2.605, 6.142, 21.587], [-1.299, 8.861, 21.632], [-0.101, 3.962, 21.638], [-3.97, 6.67, 21.648]]}}, {"contact_face": "(101)", "contact_strains_percent": [0.0, -6.0], "area_angstrom2": 84.0, "formula": "Ga55P56Si39Ti49", "electron_barrier_eV": 1.04, "hole_barrier_eV": 1.19, "interface_energy_J_per_m2": 1.11, "rough_electron_barriers_at_the_semiconductors_upper_and_lower_faces_from_the_field_in_its_middle_eV": [1.11, 0.97], "k_mesh": [4, 4, 1], "largest_force_eV_per_angstrom": 0.127, "relaxation_settled": true, "thickest_mixed_layer_angstrom": 1.7, "contact_atoms": 88, "contact_atoms_over_3.6_angstrom_from_the_semiconductors": 54, "structure_from_the_learned_potential": {"lattice_angstrom": [[7.707, 0.0, 0.0], [0.0, 10.9, 0.0], [-1.269, 2.632, 41.686]], "species": ["Ti", "Ti", "Ti", "Si", "Si", "Si", "Si", "Si", "Si", "Si", "Si", "Si", "Si", "Si", "Si", "Ti", "Ti", "Ti", "Ti", "Ti", "Ti", "Ti", "Ti", "Ti", "Ti", "Ti", "P", "Ga", "Ga", "P", "P", "P", "Ga", "Ga", "P", "Ga", "Ga", "P", "Ga", "Ga", "P", "P", "P", "P", "P", "P", "Ga", "Ga", "Ga", "Ga", "Ga", "Ga", "Ga", "Ga", "P", "P", "P", "P", "Ga", "P", "Ga", "P", "Ga", "P", "Ga", "P", "Ga", "P", "Ga", "P", "Ga", "P", "Ga", "P", "Ga", "P", "Ga", "P", "Ga", "P", "Ga", "P", "Ga", "P", "Ga", "P", "Ga", "P", "Ga", "P", "Ga", "P", "Ga", "P", "Ga", "P", "Ga", "P", "Ga", "P", "Ga", "P", "Ga", "P", "Ga", "P", "Ga", "P", "Ga", "P", "Ga", "P", "Ga", "P", "P", "P", "P", "P", "Ga", "Ga", "Ga", "Ga", "Ga", "Ga", "Ga", "Ga", "P", "P", "P", "P", "Ti", "Ga", "Ti", "P", "Ga", "Ti", "P", "Ga", "Si", "Si", "Si", "Ti", "P", "P", "Ti", "Ti", "Ti", "Ti", "Ti", "Ti", "Ti", "Ti", "Ti", "Ti", "Si", "Si", "Si", "Si", "Si", "Si", "Si", "Si", "Si", "Si", "Si", "Si", "Ti", "Ti", "Ti", "Ti", "Ti", "Ti", "Ti", "Ti", "Ti", "Ti", "Ti", "Ti", "Si", "Si", "Si", "Si", "Si", "Si", "Si", "Si", "Si", "Si", "Si", "Si", "Ti", "Ti", "Ti", "Ti", "Ti", "Ti", "Ti", "Ti", "Ti"], "cartesian_positions_angstrom": [[4.74, 4.635, -18.089], [4.742, 0.987, -18.068], [4.746, 8.245, -18.061], [6.474, 2.807, -18.019], [6.497, 6.438, -17.988], [6.484, 10.068, -17.97], [2.139, 4.638, -17.648], [2.178, 0.992, -17.616], [2.175, 8.244, -17.602], [3.449, 2.838, -16.871], [3.453, 6.421, -16.828], [3.463, 10.066, -16.796], [6.882, 4.605, -16.562], [6.865, 1.012, -16.532], [6.856, 8.242, -16.501], [0.87, 2.821, -16.399], [0.866, 10.063, -16.403], [0.88, 6.434, -16.308], [5.484, 2.838, -15.488], [5.523, 6.342, -15.44], [5.56, 10.108, -15.387], [2.753, 4.635, -15.086], [3.09, 1.069, -15.08], [3.034, 8.195, -15.046], [7.582, 0.995, -14.108], [7.595, 8.201, -14.026], [1.613, 2.683, -13.996], [1.633, 10.104, -13.936], [7.409, 5.151, -13.854], [5.168, 8.109, -13.798], [1.71, 6.549, -13.71], [5.231, 1.341, -13.576], [4.738, 4.925, -13.479], [3.944, 10.308, -13.187], [0.124, 9.721, -11.858], [1.948, 8.1, -11.611], [1.846, 2.942, -11.625], [7.551, 4.134, -11.603], [5.717, 2.599, -11.494], [5.863, 8.267, -11.494], [3.905, 4.092, -11.48], [3.881, 9.432, -11.136], [1.924, 1.44, -9.744], [1.895, 6.753, -9.667], [5.836, 6.832, -9.638], [5.809, 1.29, -9.583], [0.064, 10.892, -9.689], [7.676, 5.403, -9.617], [3.891, 5.494, -9.596], [3.814, 10.977, -9.441], [1.925, 8.139, -7.719], [1.926, 2.742, -7.736], [5.789, 8.207, -7.707], [5.8, 2.716, -7.682], [0.031, 9.535, -7.756], [3.872, 4.085, -7.707], [7.707, 4.078, -7.691], [3.831, 9.531, -7.617], [0.014, -0.001, -5.79], [5.786, 6.821, -5.795], [-0.001, 5.455, -5.767], [5.786, 1.35, -5.774], [3.846, 0.016, -5.732], [1.927, 6.8, -5.785], [3.861, 5.451, -5.771], [1.928, 1.377, -5.806], [1.927, 2.725, -3.854], [0.0, 9.538, -3.854], [1.927, 8.175, -3.854], [0.0, 4.088, -3.854], [5.781, 2.725, -3.854], [3.854, 9.538, -3.854], [5.781, 8.175, -3.854], [3.854, 4.088, -3.854], [3.854, 5.45, -1.927], [1.927, 1.362, -1.927], [3.854, 0.0, -1.927], [1.927, 6.812, -1.927], [0.0, 5.45, -1.927], [5.781, 1.362, -1.927], [0.0, 0.0, -1.927], [5.781, 6.812, -1.927], [5.781, 8.175, 0.0], [3.854, 4.088, 0.0], [5.781, 2.725, 0.0], [3.854, 9.538, 0.0], [1.927, 8.175, 0.0], [0.0, 4.088, 0.0], [1.927, 2.725, 0.0], [0.0, 9.538, 0.0], [0.0, 0.0, 1.927], [5.781, 6.812, 1.927], [0.0, 5.45, 1.927], [5.781, 1.362, 1.927], [3.854, 0.0, 1.927], [1.927, 6.812, 1.927], [3.854, 5.45, 1.927], [1.927, 1.362, 1.927], [1.927, 2.725, 3.854], [0.0, 9.538, 3.854], [1.927, 8.175, 3.854], [0.0, 4.088, 3.854], [5.781, 2.725, 3.854], [3.854, 9.538, 3.854], [5.781, 8.175, 3.854], [3.854, 4.088, 3.854], [3.856, 5.473, 5.77], [1.931, 1.359, 5.798], [3.842, -0.008, 5.754], [1.912, 6.816, 5.788], [0.002, 5.44, 5.766], [5.758, 1.344, 5.778], [-0.004, 0.004, 5.791], [5.8, 6.813, 5.776], [7.685, 3.97, 7.624], [3.853, 9.469, 7.631], [3.85, 4.126, 7.712], [0.001, 9.594, 7.775], [1.876, 8.173, 7.724], [5.822, 8.155, 7.716], [1.974, 2.72, 7.734], [5.723, 2.682, 7.714], [7.58, 5.193, 9.549], [3.958, 10.712, 9.559], [3.873, 5.532, 9.591], [0.077, 11.088, 9.622], [1.698, 6.77, 9.621], [5.82, 6.846, 9.653], [2.101, 1.44, 9.747], [5.763, 1.435, 9.724], [3.974, 1.979, 11.387], [4.004, 9.121, 11.477], [7.448, 7.029, 11.615], [3.476, 4.365, 11.663], [7.394, 3.875, 11.738], [2.643, 6.847, 11.863], [0.109, 10.633, 11.949], [1.464, 1.899, 12.398], [1.338, 8.9, 12.687], [5.016, 7.165, 12.986], [5.167, 3.766, 13.023], [6.493, 1.606, 13.094], [4.626, 10.946, 13.076], [0.99, 5.516, 13.074], [6.412, 9.222, 13.354], [3.373, 5.435, 14.1], [3.408, 9.007, 14.216], [3.394, 1.824, 14.226], [0.877, 10.845, 14.501], [0.834, 3.563, 14.536], [0.824, 7.354, 14.622], [5.454, 10.91, 15.52], [5.481, 3.59, 15.548], [5.483, 7.284, 15.559], [7.219, 1.772, 15.59], [7.197, 5.437, 15.605], [7.195, 9.113, 15.722], [2.895, 3.641, 15.934], [2.887, 10.881, 15.975], [2.907, 7.237, 15.974], [4.202, 5.436, 16.747], [4.182, 9.075, 16.784], [4.172, 1.808, 16.773], [7.561, 7.237, 17.146], [7.585, 10.915, 17.135], [7.57, 3.621, 17.094], [1.609, 5.431, 17.22], [1.607, 9.061, 17.228], [1.612, 1.823, 17.204], [6.202, 5.418, 18.254], [6.205, 9.083, 18.255], [6.204, 1.816, 18.234], [3.724, 7.243, 18.549], [3.725, 10.892, 18.556], [3.721, 3.631, 18.54], [0.619, 7.257, 19.585], [0.624, 10.894, 19.585], [0.617, 3.616, 19.565], [2.353, 5.436, 19.676], [2.363, 9.073, 19.679], [2.363, 1.808, 19.677], [5.75, 7.256, 20.012], [5.751, 10.899, 20.022], [5.744, 3.613, 20.02], [7.036, 5.432, 20.803], [7.04, 9.079, 20.808], [7.047, 1.806, 20.814], [2.721, 7.256, 21.147], [2.724, 10.891, 21.16], [2.716, 3.62, 21.156], [4.458, 5.434, 21.23], [4.464, 9.075, 21.247], [4.462, 1.805, 21.26], [1.348, 5.439, 22.273], [1.354, 9.077, 22.28], [1.36, 1.799, 22.301], [6.574, 7.256, 22.561], [6.592, 10.892, 22.599], [6.589, 3.614, 22.591]]}, "structure_relaxed_in_r2scan": {"lattice_angstrom": [[7.707, 0.0, 0.0], [0.0, 10.9, 0.0], [-1.23, 2.735, 41.742]], "species": ["Ti", "Ti", "Ti", "Si", "Si", "Si", "Si", "Si", "Si", "Si", "Si", "Si", "Si", "Si", "Si", "Ti", "Ti", "Ti", "Ti", "Ti", "Ti", "Ti", "Ti", "Ti", "Ti", "Ti", "P", "Ga", "Ga", "P", "P", "P", "Ga", "Ga", "P", "Ga", "Ga", "P", "Ga", "Ga", "P", "P", "P", "P", "P", "P", "Ga", "Ga", "Ga", "Ga", "Ga", "Ga", "Ga", "Ga", "P", "P", "P", "P", "Ga", "P", "Ga", "P", "Ga", "P", "Ga", "P", "Ga", "P", "Ga", "P", "Ga", "P", "Ga", "P", "Ga", "P", "Ga", "P", "Ga", "P", "Ga", "P", "Ga", "P", "Ga", "P", "Ga", "P", "Ga", "P", "Ga", "P", "Ga", "P", "Ga", "P", "Ga", "P", "Ga", "P", "Ga", "P", "Ga", "P", "Ga", "P", "Ga", "P", "Ga", "P", "Ga", "P", "Ga", "P", "P", "P", "P", "P", "Ga", "Ga", "Ga", "Ga", "Ga", "Ga", "Ga", "Ga", "P", "P", "P", "P", "Ti", "Ga", "Ti", "P", "Ga", "Ti", "P", "Ga", "Si", "Si", "Si", "Ti", "P", "P", "Ti", "Ti", "Ti", "Ti", "Ti", "Ti", "Ti", "Ti", "Ti", "Ti", "Si", "Si", "Si", "Si", "Si", "Si", "Si", "Si", "Si", "Si", "Si", "Si", "Ti", "Ti", "Ti", "Ti", "Ti", "Ti", "Ti", "Ti", "Ti", "Ti", "Ti", "Ti", "Si", "Si", "Si", "Si", "Si", "Si", "Si", "Si", "Si", "Si", "Si", "Si", "Ti", "Ti", "Ti", "Ti", "Ti", "Ti", "Ti", "Ti", "Ti"], "cartesian_positions_angstrom": [[4.787, 4.57, -18.139], [4.786, 0.928, -18.115], [4.79, 8.188, -18.109], [6.514, 2.758, -18.051], [6.536, 6.37, -18.011], [6.514, 10.01, -18.014], [2.165, 4.576, -17.701], [2.221, 0.926, -17.685], [2.218, 8.178, -17.638], [3.494, 2.779, -16.936], [3.508, 6.332, -16.87], [3.506, 10.0, -16.816], [6.946, 4.552, -16.525], [6.903, 0.944, -16.565], [6.928, 8.196, -16.542], [0.92, 2.73, -16.476], [0.908, 10.024, -16.476], [0.931, 6.386, -16.353], [5.511, 2.778, -15.516], [5.576, 6.354, -15.453], [5.597, 10.041, -15.411], [2.766, 4.502, -15.122], [3.152, 1.049, -15.146], [3.114, 8.076, -15.093], [7.638, 0.819, -14.135], [7.679, 8.189, -14.053], [1.582, 2.587, -14.022], [1.759, 10.024, -14.07], [7.225, 5.517, -13.48], [5.211, 8.105, -13.781], [1.736, 6.405, -13.807], [5.288, 1.319, -13.59], [4.795, 4.748, -13.613], [3.993, 10.276, -13.237], [0.076, 9.787, -11.832], [1.895, 8.15, -11.672], [1.848, 2.947, -11.686], [7.533, 4.117, -11.548], [5.696, 2.564, -11.504], [5.887, 8.322, -11.488], [3.911, 4.101, -11.548], [3.84, 9.431, -11.152], [1.898, 1.47, -9.745], [1.876, 6.778, -9.713], [5.82, 6.851, -9.645], [5.792, 1.296, -9.565], [0.054, 10.895, -9.676], [7.659, 5.42, -9.606], [3.878, 5.508, -9.664], [3.782, 10.993, -9.477], [1.916, 8.146, -7.748], [1.918, 2.758, -7.749], [5.77, 8.217, -7.719], [5.784, 2.734, -7.692], [0.019, 9.54, -7.739], [3.86, 4.113, -7.736], [7.697, 4.094, -7.678], [3.814, 9.546, -7.638], [0.009, 0.006, -5.794], [5.776, 6.83, -5.794], [-0.007, 5.463, -5.768], [5.776, 1.358, -5.776], [3.838, 0.012, -5.744], [1.923, 6.81, -5.794], [3.854, 5.452, -5.787], [1.926, 1.385, -5.806], [1.927, 2.725, -3.854], [0.0, 9.538, -3.854], [1.927, 8.175, -3.854], [0.0, 4.088, -3.854], [5.781, 2.725, -3.854], [3.854, 9.538, -3.854], [5.781, 8.175, -3.854], [3.854, 4.088, -3.854], [3.854, 5.45, -1.927], [1.927, 1.362, -1.927], [3.854, 0.0, -1.927], [1.927, 6.812, -1.927], [0.0, 5.45, -1.927], [5.781, 1.362, -1.927], [0.0, 0.0, -1.927], [5.781, 6.812, -1.927], [5.781, 8.175, 0.0], [3.854, 4.088, 0.0], [5.781, 2.725, 0.0], [3.854, 9.538, 0.0], [1.927, 8.175, 0.0], [0.0, 4.088, 0.0], [1.927, 2.725, 0.0], [0.0, 9.538, 0.0], [0.0, 0.0, 1.927], [5.781, 6.812, 1.927], [0.0, 5.45, 1.927], [5.781, 1.362, 1.927], [3.854, 0.0, 1.927], [1.927, 6.812, 1.927], [3.854, 5.45, 1.927], [1.927, 1.362, 1.927], [1.927, 2.725, 3.854], [0.0, 9.538, 3.854], [1.927, 8.175, 3.854], [0.0, 4.088, 3.854], [5.781, 2.725, 3.854], [3.854, 9.538, 3.854], [5.781, 8.175, 3.854], [3.854, 4.088, 3.854], [3.86, 5.474, 5.776], [1.936, 1.361, 5.797], [3.841, -0.019, 5.769], [1.911, 6.811, 5.781], [-0.001, 5.43, 5.782], [5.753, 1.345, 5.779], [-0.004, 0.012, 5.792], [5.802, 6.815, 5.777], [7.685, 3.956, 7.635], [3.857, 9.461, 7.647], [3.858, 4.127, 7.715], [0.002, 9.594, 7.759], [1.874, 8.17, 7.718], [5.828, 8.149, 7.728], [1.981, 2.718, 7.747], [5.721, 2.666, 7.736], [7.555, 5.17, 9.578], [3.945, 10.693, 9.599], [3.856, 5.544, 9.591], [0.095, 11.074, 9.621], [1.686, 6.748, 9.588], [5.836, 6.838, 9.662], [2.114, 1.426, 9.741], [5.77, 1.404, 9.741], [3.976, 2.041, 11.376], [3.905, 9.202, 11.563], [7.476, 7.113, 11.631], [3.495, 4.377, 11.68], [7.39, 3.882, 11.77], [2.646, 6.881, 11.84], [0.091, 10.618, 11.941], [1.433, 1.922, 12.41], [1.35, 8.93, 12.699], [4.992, 7.23, 12.957], [5.189, 3.791, 13.067], [6.47, 1.602, 13.107], [4.587, 10.982, 13.105], [0.986, 5.562, 13.054], [6.402, 9.234, 13.371], [3.361, 5.484, 14.129], [3.372, 9.06, 14.258], [3.384, 1.896, 14.226], [0.858, 10.873, 14.488], [0.809, 3.609, 14.522], [0.818, 7.38, 14.623], [5.436, 10.938, 15.543], [5.457, 3.639, 15.599], [5.445, 7.337, 15.572], [7.195, 1.812, 15.6], [7.153, 5.482, 15.627], [7.175, 9.148, 15.732], [2.859, 3.683, 15.95], [2.852, 10.928, 15.977], [2.876, 7.283, 15.997], [4.18, 5.48, 16.768], [4.165, 9.128, 16.814], [4.16, 1.841, 16.784], [7.558, 7.282, 17.163], [7.574, 10.952, 17.149], [7.569, 3.658, 17.12], [1.584, 5.473, 17.248], [1.587, 9.108, 17.251], [1.592, 1.854, 17.23], [6.203, 5.463, 18.27], [6.199, 9.124, 18.274], [6.196, 1.853, 18.257], [3.745, 7.288, 18.556], [3.747, 10.942, 18.57], [3.745, 3.667, 18.539], [0.65, 7.296, 19.596], [0.654, 10.934, 19.592], [0.65, 3.66, 19.581], [2.379, 5.478, 19.69], [2.385, 9.115, 19.691], [2.384, 1.849, 19.689], [5.773, 7.295, 20.022], [5.777, 10.937, 20.04], [5.766, 3.656, 20.034], [7.071, 5.475, 20.82], [7.078, 9.116, 20.823], [7.081, 1.846, 20.833], [2.761, 7.3, 21.16], [2.766, 10.929, 21.173], [2.76, 3.658, 21.167], [4.489, 5.479, 21.256], [4.496, 9.114, 21.271], [4.495, 1.841, 21.287], [1.392, 5.485, 22.281], [1.396, 9.121, 22.297], [1.404, 1.83, 22.313], [6.634, 7.298, 22.562], [6.668, 10.927, 22.616], [6.654, 3.664, 22.604]]}}], "notes_on_the_results": {"notes": ["in cell 1 the two interfaces together are rich in the semiconductor's anions, as the search could choose among a face's endings and add atoms; a real contact with fewer to draw on could have another barrier", "in all of its cells the two crystals have mixed, so the interface isn't abrupt: the barrier there is that of the mixed layer found, and not of the contact's own crystal and face, and the interface energy includes the heat of that reaction, as far as this thin cell and short search let it go", "the search could add or remove atoms at the chemical potentials given, as if from a reservoir, and the interface energy includes what that gained; had the two crystals been their only source, with pure elements left over, the same cells would give 1.86 J/m², or less if those elements reacted in turn"]}, "run_times": ["structure search with the learned potential PET-MAD, 2 runs (145 to 199 atoms): 685 to 905 s each on 16 vCPUs (AMD EPYC).", "r²SCAN relaxation in our DFT code, 2 runs (145 to 199 atoms): 149 to 733 s each on 16 vCPUs (AMD EPYC).", "r²SCAN single point in our DFT code (145 atoms): 880 s on 16 vCPUs (AMD EPYC).", "r²SCAN single point in our DFT code (199 atoms): 202 s on 60 vCPUs (AMD EPYC)."]}